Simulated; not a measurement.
{"formula": "V3Mo4", "space_group": "R-3", "property": "orbital make-up of the electronic states", "method": {"name": "r²SCAN, with Löwdin's projections of the states", "program": "our DFT code", "known_error": "In our tests on 61 crystals, our DFT code and VASP agreed within 0.05 eV on a centre and 1 point on a share nine times in ten, but another choice of orbitals often changes a share by 10 to 60% of itself, and typically moves a centre by 0.1 eV, or by 0.3 for an early metal's d and 0.7 for a metal's p."}, "notes": ["Our DFT code projects the states on free atoms' orbitals, made orthogonal by Löwdin's method, and our own script averages over energy, so counts and shares are approximate.", "A shell's centre is the mean energy of the middle 80% of its filled states, over all its element's atoms, and its marks are the means around their 10% and 90% points. Its count includes its share of the bonds, so a formally empty shell has one too.", "Energies are from the Fermi level, and states are counted down to −17 eV. A shell may have gaps between its marks, so its centre is a mean and needn't be a level. Weight in a distant band can pull a mark far out, and the centre too.", "Densities of states are of both spins, and are converged to about 5%, except beside narrow peaks and in dips. Those at the Fermi level are averaged over about 0.1 eV, so beside a steep edge they take in its tail.", "The rest of the states lies in shells that aren't named, such as most elements' outer s, or in no orbital, as between the atoms. Most metals' empty p shells aren't projected on, so their neighbours' counts and shares take in part of that weight."], "values": {"filled_shells": {"V 3d": {"electrons_per_atom": 3.9, "centre_eV": -1.65, "lower_mark_eV": -3.6, "upper_mark_eV": -0.4}, "Mo 4d": {"electrons_per_atom": 5.3, "centre_eV": -2.31, "lower_mark_eV": -4.0, "upper_mark_eV": -0.7}}, "states_at_the_fermi_level_per_eV_per_atom": 0.56, "mean_states_per_eV_per_atom_in_ranges_from_the_fermi_level": {"−1.5 to 0 eV": 1.29, "−0.3 to 0 eV": 0.71, "0 to 0.3 eV": 0.51, "0 to 1.5 eV": 0.64}, "shares_at_the_fermi_level_percent": {"V 3d": 40, "Mo 4d": 40, "the rest": 21}, "states_at_the_fermi_level_per_eV_per_atom_of_its_element": {"V 3d": 0.52, "Mo 4d": 0.39}}, "structure": {"cell": {"a": 11.494, "c": 5.32}, "sites": [["V", "18f", 0.0481, 0.2392, 0.1653], ["Mo", "3a", 0, 0, 0], ["Mo", "3b", 0, 0, 0.5], ["Mo", "18f", 0.0478, 0.2393, 0.6677]], "relaxed_in": "r²SCAN", "starting_structure": "a calculated one from the Alexandria database"}, "ground_state": {"method": "r²SCAN", "program": "our DFT code", "energy_above_hull_meV_per_atom": 6, "magnetic_order": "none"}, "notes_on_the_results": {"notes": ["Within 1.5 eV of the Fermi level the density of states, per eV and atom and averaged over about 0.1 eV, is highest (1.76) at −0.65 eV. Within 1.5 eV of the Fermi level it is lowest (0.46) at +0.35 eV."]}, "run_times": {"this_property": ["Our DFT code, r²SCAN single point with density of states (14 atoms, 8×8×8 k-mesh, 14×14×14 k-mesh for the density of states): 62 s on 16 vCPUs (AMD EPYC)."]}}